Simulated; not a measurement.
{"formula": "Tl3Bi3TiSe8", "space_group": "R-3m", "property": "relaxed structure and formation energy", "method": {"name": "r²SCAN+rVV10", "program": "dft"}, "notes": ["A learned potential took the relaxation's first steps, and DFT finished it. No distortion of lower symmetry was looked for, except any that an order of spins or orbitals brings, so the crystal may be unstable against one.", "The values with spin–orbit coupling rest on a further run, with no atom moved. All the others leave it out. In our tests on four compounds of Pb, formation energies lay 0.12 eV per atom below measured enthalpies on average without the coupling, and 0.03 below with it.", "The hull is built from a list of measured and predicted phases of these elements, in the same method. Most of those were relaxed by a learned potential and then loosely by DFT, which in a few left the potential's cell as it was.", "In our tests the cohesive energies of 22 transition metals missed by 0.4 eV per atom on average, and a compound carries its elements' errors in proportion.", "Without spin–orbit coupling, which lowers free atoms of Tl, Pb, Bi and Po, the cohesive energy is too high.", "A label such as Se1 counts that element's sites, in the structure's order.", "Our list of phases has no other structure of this formula, so none was compared.", "Its two gaps alone don't show whether spin–orbit coupling has inverted the bands.", "Without spin–orbit coupling, the gap in r²SCAN+rVV10 of a compound of Pb, Bi or Po can be far wider than the real one, as it is in PbTe and Bi₂Te₃.", "With spin–orbit coupling a gap in r²SCAN+rVV10 is usually too narrow, unless the bands are inverted, so it needn't be nearer the real one than the gap without."], "structure": {"cell": {"a": 8.218, "c": 22.937}, "sites": [["Tl", "9d", 0.5, 0, 0.5], ["Bi", "9e", 0.5, 0, 0], ["Ti", "3a", 0, 0, 0], ["Se", "6c", 0, 0, 0.2594], ["Se", "18h", 0.1502, 0.8498, 0.0663]], "relaxed_in": "r²SCAN+rVV10", "before_relaxation": {"source": "a calculated one from the Alexandria database", "space_group": "R-3m", "cell": {"a": 8.326, "c": 23.312}, "sites": [["Tl", "9d", 0.5, 0, 0.5], ["Bi", "9e", 0.5, 0, 0], ["Ti", "3a", 0, 0, 0], ["Se", "6c", 0, 0, 0.2601], ["Se", "18h", 0.1494, 0.8506, 0.0652]]}}, "values": {"formation_energy_eV_per_atom": -0.624, "energy_above_hull_meV_per_atom": 40, "cohesive_energy_eV_per_atom": 3.37, "band_gap_eV": 0.71, "gap_is_direct": false, "least_direct_gap_eV": 0.94, "density_g_per_cm3": 7.13, "volume_Å3_per_atom": 29.81, "magnetic_order": "none", "formation_energy_with_spin_orbit_eV_per_atom": -0.541, "band_gap_with_spin_orbit_eV": 0.32, "least_direct_gap_with_spin_orbit_eV": 0.53, "dimensions_of_bonding": 3, "is_polar": false, "nearest_neighbours_Å": {"Ti–Se": 2.62, "Bi–Se": 2.92, "Tl–Se": 3.19}, "neighbours": {"Tl": "6 Se (2 at 3.19 and 4 at 3.23 Å) [TlSe₆ octahedron, angles 70 to 110°]", "Bi": "6 Se at 2.92 Å [BiSe₆ octahedron, angles 79 to 101°]", "Ti": "6 Se at 2.62 Å [TiSe₆ octahedron]", "Se1": "3 Bi at 2.92 Å and 3 Tl at 3.19 Å", "Se2": "1 Ti at 2.62 Å, 2 Bi at 2.92 Å and 2 Tl at 3.23 Å"}, "lowest_mixture_of_other_formulas": [{"formula": "TlBiSe2", "space_group": "R-3m", "share_of_atoms": 0.8, "formation_energy_eV_per_atom": -0.505, "structure_is_from": "the Materials Project"}, {"formula": "TiSe2", "space_group": "P-3m1", "share_of_atoms": 0.2, "formation_energy_eV_per_atom": -1.304, "structure_is_from": "the Materials Project"}], "energy_above_that_mixture_meV_per_atom": 40}, "notes_on_the_results": {"notes": ["Through its 6 Se, Tl shares edges with 4 Tl, 4 Bi and 2 Ti, and corners with 6 Bi. Through its 6 Se, Bi shares edges with 4 Tl, 4 Bi and 2 Ti, and corners with 6 Tl. Through its 6 Se, Ti shares edges with 6 Tl and 6 Bi.", "The formation energy is relative to hcp Tl, rhombohedral Bi, ω-Ti (lower in r²SCAN+rVV10 than its usual form) and trigonal Se.", "No moments survive from a start with parallel spins.", "The band gap is indirect, from a point near k = (0.04, 0.21, 1.33) to Γ. The least direct gap lies at Γ. Here k is in the reciprocal axes of the conventional cell."], "on_the_method": {"known_error": "On compounds with a large volume per atom in our tests, it missed measured formation enthalpies by 0.06 eV per atom and volumes by 1.7% on average. Its competing phases and elements may have used any of our builds. Put on one zero, their energies agreed within 0.13 meV per atom in nine of ten, but about one magnetic run in fifty ended in another state."}}, "run_times": {"relaxation_and_ground_state": ["The learned potential PET-MAD, first guess at the structure, which DFT may not use (15 atoms): 14 s on 4 vCPUs (AMD EPYC).", "r²SCAN+rVV10 single point, 2 runs (15 atoms): 6 s (3×3×3 k-mesh) and 11 s (25 k-points, spin-polarised) on 4 vCPUs (AMD EPYC).", "r²SCAN+rVV10 single point (15 atoms, 128 k-points): 5 s on 16 vCPUs (AMD EPYC).", "r²SCAN+rVV10 relaxation, 2 runs (15 atoms): 8 s (50 k-points, 6 steps) and 12 s (108 k-points, 2 steps) on 16 vCPUs.", "r²SCAN+rVV10 single point with band energies, 2 runs (15 atoms, 4×4×4 k-mesh): 6 s (bands at 20 k-points) and 9 s (bands at 51 k-points) on 16 vCPUs (AMD EPYC).", "r²SCAN+rVV10+SOC single point with band energies, 2 runs (15 atoms, 3×3×3 k-mesh): 11 s (bands at 8 k-points) and 14 s (with a search for the band edges over many further k-points) on 16 vCPUs (AMD EPYC).", "Together these used 19 vCPU-minutes."]}}